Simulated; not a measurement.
{"formula": "C7H7NO3S", "space_group": "P-1", "property": "band gap", "method": {"name": "HSE06, without phonons or spin–orbit coupling, but for the values that name the coupling", "program": "dft", "known_error": ""}, "notes": ["HSE06's band edges were sought on its k-mesh, at points where the ground state's bands lie at or near their edges, and where its own levels pointed to a narrower gap. So a place that symmetry doesn't fix is usually taken from those bands, and is only rough.", "Coordinates of k are in the reciprocal axes of the conventional cell."], "values": {"band_gap_eV": 2.91, "gap_type": "indirect", "valence_top_at": "near k = (0.1, 0.16, −0.35)", "conduction_bottom_at": "near k = (−0.4, 0.33, 0.3)", "least_direct_gap_eV": 2.99, "least_direct_gap_at": "near k = (0.29, 0.3, −0.31)", "band_gap_with_spin_orbit_eV": 2.91}, "structure": {"cell": {"a": 6.056, "b": 7.651, "c": 7.927, "alpha": 85.16, "beta": 88.26, "gamma": 86.58}, "sites": [["C", "2i", 0.073, 0.2441, 0.2687], ["C", "2i", 0.0889, 0.2907, 0.5619], ["C", "2i", 0.1135, 0.7826, 0.4025], ["C", "2i", 0.1314, 0.8279, 0.697], ["C", "2i", 0.1842, 0.3055, 0.3996], ["C", "2i", 0.2245, 0.8428, 0.5345], ["C", "2i", 0.3738, 0.7083, 0.9644], ["H", "2i", 0.1449, 0.2505, 0.1415], ["H", "2i", 0.1828, 0.7935, 0.2751], ["H", "2i", 0.2324, 0.6355, 0.0124], ["H", "2i", 0.342, 0.3641, 0.3795], ["H", "2i", 0.3813, 0.9021, 0.5101], ["H", "2i", 0.4686, 0.6354, 0.8718], ["H", "2i", 0.4749, 0.7397, 0.0677], ["O", "2i", 0.1234, 0.3422, 0.8425], ["O", "2i", 0.3842, 0.4216, 0.6645], ["O", "2i", 0.4655, 0.0063, 0.7841], ["N", "2i", 0.2071, 0.3556, 0.6989], ["S", "2i", 0.2713, 0.9165, 0.8648]], "relaxed_in": "r²SCAN+rVV10", "starting_structure": "a measured one from the Crystallography Open Database"}, "ground_state": {"method": "r²SCAN+rVV10", "program": "dft", "energy_above_hull_meV_per_atom": 417, "band_gap_eV": 1.91, "magnetic_order": "none"}, "notes_on_the_results": {"notes": ["Spin–orbit coupling doesn't change the gap in r²SCAN on this structure, and so is taken not to change HSE06's."]}, "run_times": {"this_property": ["HSE06 single point with band energies (38 atoms, 36 k-points, bands at 9 k-points): 21 s on 32 vCPUs (AMD EPYC).", "r²SCAN single point, 2 runs (38 atoms): 5 s (36 k-points) and 10 s (108 k-points) on 16 vCPUs (AMD EPYC).", "r²SCAN single point with band energies, 3 runs (38 atoms, 36 k-points): from 8 s (bands at 45 k-points) to 14 s (bands at 112 k-points) on 16 vCPUs (AMD EPYC), summing to 32 s.", "r²SCAN+SOC single point with band energies (38 atoms, 36 k-points, with a search for the band edges over many further k-points): 24 s on 16 vCPUs (AMD EPYC).", "Together these used 30 vCPU-minutes.", "Of these, the runs added for a study of the band edges with spin–orbit coupling (methods run: r²SCAN, r²SCAN+SOC) used 19 vCPU-minutes.", "A calculation may also rest on runs that weren't added for it."]}}